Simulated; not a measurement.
{"formula": "AlN", "space_group": "P6_3mc", "property": "relaxed structure and ground state", "method": {"name": "vdW-DF-cx", "program": "VASP 6.6.1", "in_general": "The crystal is relaxed with density functional theory in VASP, a plane-wave PAW code, using vdW-DF-cx, a nonlocal van der Waals functional, with spin. DFT starts from a learned potential's guess (PET-MAD or PET-OMat) where that lies near the starting structure, and from the starting structure too where the guess goes far. A few collinear magnetic orders are tried wherever a moment survives, and the relaxation keeps the starting symmetry unless such an order lowers it. All this is at 0 K, for perfectly ordered crystals, without zero-point energy, spin–orbit coupling or a Hubbard U. VASP gives the energies, forces and stresses, and our own optimiser moves the atoms and the cell, with the stress corrected for the finite cutoff."}, "structure": {"cell": {"a": 3.12, "c": 4.998}, "sites": [["Al", "2b", "1/3", "2/3", 0], ["N", "2b", "1/3", "2/3", 0.3818]], "relaxed_in": "vdW-DF-cx", "starting_structure": "a measured one from the Crystallography Open Database", "before_relaxation": {"space_group": "P6_3mc", "cell": {"a": 3.111, "c": 4.978}, "sites": [["Al", "2b", "1/3", "2/3", 0], ["N", "2b", "1/3", "2/3", 0.385]]}}, "values": {"volume_Å3_per_atom": 10.53, "density_g_per_cm3": 3.23, "formation_energy_eV_per_atom": -1.543, "band_gap_eV": 4.16, "least_direct_gap_eV": 4.16, "magnetic_order": "none"}, "measured": ["Measured at an unlisted temperature: a = 3.111 Å and c = 4.978 Å (Wyckoff, Crystal Structures, volume 1, 1963; COD 9008860). The relaxed volume is 1.0% larger. In the measured cell, the relaxed fractional coordinates put every atom within 0.01 Å of its measured place."], "notes_on_the_results": {"notes": ["Relaxed AlN: space group P6_3mc, 4 atoms in the primitive cell, 10.53 Å³ per atom, 3.23 g/cm³", "Neighbours: Al has 4 N (3 at 1.90 and 1 at 1.91 Å) [AlN₄ tetrahedron]. N has 4 Al (3 at 1.90 and 1 at 1.91 Å). The shortest Al–Al distance is 3.08 Å.", "Formation energy: −1.543 eV per atom, from fcc Al (space group Fm-3m) and N₂ molecules.", "Magnetism: no moments survive from a start with parallel spins.", "Band gap (vdW-DF-cx): 4.16 eV, direct, at Γ."]}, "run_times": {"this_calculation": ["VASP, vdW-DF-cx single point, 2 runs (4 atoms): 15 s (600 k-points) and 22 s (144 k-points, spin-polarised, light settings) on 16 vCPUs.", "The learned potential PET-OMat, finite-difference Hessian to precondition DFT's relaxation (4 atoms): 11 s on 4 vCPUs (AMD EPYC).", "VASP, vdW-DF-cx relaxation (4 atoms, 144 k-points, 3 steps): 18 s on 16 vCPUs (AMD EPYC).", "VASP, vdW-DF-cx single point with band energies (4 atoms, 320 k-points, bands at 132 k-points): 19 s on 16 vCPUs (AMD EPYC).", "Together these used 20 vCPU-minutes."]}}